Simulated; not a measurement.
{"formula": "V3O2(BO3)", "space_group": "P2_12_12", "property": "Bader charges", "method": {"name": "r²SCAN+U (U = 1 eV on V), with Bader's analysis of the density", "program": "our DFT code", "known_error": "In our tests on over 100 crystals, our DFT code's and VASP's mean charges of an element differed by 0.01 e in the median, and by about 0.3 e at most, in perchlorates, where our DFT code's match a calculation with all the electrons."}, "notes": ["Sites are numbered by element in the order of the structure's list, and are given only where an element's atoms differ by 0.05 e or more.", "A Bader charge is not an oxidation state: in a salt it's usually smaller, and in an alloy it also counts how the atoms share the space.", "Our own script averages the atoms' charges, and gives any maximum of the density on a bond between two like atoms of a non-metal or metalloid to those atoms.", "The remaining notes are on the crystal's structure and ground state.", "In our tests on oxides, the gap in r²SCAN with a U missed measured ones by 0.5 eV on average, and was about as often too wide as too narrow.", "r²SCAN+U can choose the wrong magnetic order, or give one to a crystal that really has none."], "values": {"mean_charges_e": {"V": 1.67, "B": 2.41, "O": -1.48}, "charges_of_unlike_sites_e": {"V1": 1.64, "V2": 1.57, "V3": 1.56, "V4": 1.85, "O1": -1.34, "O2": -1.4, "O3": -1.56, "O4": -1.55, "O5": -1.56}, "mean_basin_volumes_Å3": {"V": 9.0, "B": 1.5, "O": 12.1}}, "structure": {"cell": {"a": 9.474, "b": 12.498, "c": 3.005}, "sites": [["V", "2a", 0, 0, 0.0171], ["V", "2b", 0, 0.5, 0.46], ["V", "4c", 0.0012, 0.7806, 0.4871], ["V", "4c", 0.2432, 0.6119, 0.986], ["B", "4c", 0.2259, 0.3601, 0.9882], ["O", "4c", 0.114, 0.641, 0.4892], ["O", "4c", 0.115, 0.0755, 0.5171], ["O", "4c", 0.1286, 0.8598, 0.991], ["O", "4c", 0.1534, 0.4557, 0.965], ["O", "4c", 0.1536, 0.2642, 0.9901]], "relaxed_in": "r²SCAN+U (U = 1 eV on V)", "starting_structure": "a calculated one from the Materials Project"}, "ground_state": {"method": "r²SCAN+U", "program": "our DFT code", "energy_above_hull_meV_per_atom": 0, "magnetic_order": "antiferromagnetic"}, "notes_on_the_results": {"notes": ["The remaining notes are on the crystal's structure and ground state.", "The crystal's relaxation began in space group Pbam with 36 atoms in the primitive cell, and didn't keep that symmetry."]}, "run_times": {"this_property": ["Our DFT code, r²SCAN+U single point with Bader charges (72 atoms, 48 k-points, spin-polarised): 7.5 min on 16 vCPUs (AMD EPYC)."]}}